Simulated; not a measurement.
{"formula": "C20H12N2O2", "space_group": "P-1", "property": "orbital make-up of the electronic states", "method": {"name": "r²SCAN+rVV10, with Löwdin's projections of the states", "program": "our DFT code", "known_error": "In our tests on 61 crystals, our DFT code and VASP agreed within 0.05 eV on a centre and 1 point on a share nine times in ten, but another choice of orbitals often changes a share by 10 to 60% of itself, and typically moves a centre by 0.1 eV, or by 0.3 for an early metal's d and 0.7 for a metal's p."}, "notes": ["Our DFT code projects the states on free atoms' orbitals, made orthogonal by Löwdin's method, and our own script averages over energy, so counts and shares are approximate.", "A shell's centre is the mean energy of the middle 80% of its filled states, over all its element's atoms, and its marks are the means around their 10% and 90% points. Its count includes its share of the bonds, so a formally empty shell has one too.", "Energies are from the valence-band top, and states are counted down to −12 eV. A shell may have gaps between its marks, so its centre is a mean and needn't be a level. Weight in a distant band can pull a mark far out, and the centre too.", "The shares of the highest filled and the lowest empty state are means over any states that are degenerate with them. Those within 0.3 eV can differ, since a flatter band nearby can outweigh that state.", "The rest of the states lies in shells that aren't named, such as most elements' outer s, or in no orbital, as between the atoms."], "caution": "Some of these results are doubtful; see the notes after them.", "values": {"filled_shells": {"C 2p": {"electrons_per_atom": 2.6, "centre_eV": -5.54, "lower_mark_eV": -9.9, "upper_mark_eV": -1.7}, "H 1s": {"electrons_per_atom": 0.7, "centre_eV": -6.77, "lower_mark_eV": -10.6, "upper_mark_eV": -4.0}, "O 2p": {"electrons_per_atom": 4.7, "centre_eV": -3.66, "lower_mark_eV": -7.2, "upper_mark_eV": -1.3}, "N 2p": {"electrons_per_atom": 3.5, "centre_eV": -6.56, "lower_mark_eV": -10.7, "upper_mark_eV": -1.2}}, "shares_within_0.3_eV_of_the_valence_band_top_percent": {"C 2p": 64, "N 2p": 26, "O 2p": 8, "the rest": 1}, "shares_within_0.3_eV_of_the_conduction_band_bottom_percent": {"C 2p": 77, "O 2p": 16, "N 2p": 4, "the rest": 4}, "shares_of_the_highest_filled_state_percent": {"C 2p": 61, "N 2p": 28, "O 2p": 10, "the rest": 1}, "shares_of_the_lowest_empty_state_percent": {"C 2p": 76, "O 2p": 18, "N 2p": 3, "the rest": 3}}, "structure": {"cell": {"a": 3.734, "b": 6.387, "c": 14.621, "alpha": 101.7, "beta": 97.39, "gamma": 100.35}, "sites": [["C", "2i", 0.0203, 0.1747, 0.0773], ["C", "2i", 0.0382, 0.3565, 0.1579], ["C", "2i", 0.1355, 0.5363, 0.6839], ["C", "2i", 0.1241, 0.6999, 0.7631], ["C", "2i", 0.1367, 0.0428, 0.9192], ["C", "2i", 0.1525, 0.214, 0.9964], ["C", "2i", 0.2822, 0.5879, 0.6078], ["C", "2i", 0.2715, 0.9205, 0.7642], ["C", "2i", 0.4191, 0.8083, 0.6085], ["C", "2i", 0.4159, 0.9727, 0.6853], ["H", "2i", -0.0278, 0.6319, 0.3145], ["H", "2i", 0.2897, 0.4602, 0.5472], ["H", "2i", 0.2631, 0.381, 0.9939], ["H", "2i", 0.4082, 0.2375, 0.8423], ["H", "2i", 0.4734, 0.8569, 0.3123], ["H", "2i", 0.4655, 0.1503, 0.4516], ["O", "2i", 0.1823, 0.5483, 0.1582], ["N", "2i", 0.2716, 0.0826, 0.8404]], "relaxed_in": "r²SCAN+rVV10", "starting_structure": "a measured one from the Crystallography Open Database"}, "ground_state": {"method": "r²SCAN+rVV10", "program": "our DFT code", "energy_above_hull_meV_per_atom": 168, "magnetic_order": "none"}, "notes_on_the_results": {"notes": ["What a shell has below the lowest energy that is counted, as in the 2s bands of N, O and F, is left out, so its count can be short. That limit may run through a band here, so the marks and centres of H 1s and N 2p may depend on it.", "The remaining notes are on the crystal's structure and ground state.", "In our tests on crystals of molecules, so narrow a gap in r²SCAN+rVV10 was typically 25 to 40% narrower than HSE06's, which may itself be too narrow."]}, "run_times": {"this_property": ["Our DFT code, r²SCAN+rVV10 single point with density of states (36 atoms, 84 k-points, 540-point k-mesh for the density of states): 71 s on 16 vCPUs (AMD EPYC)."]}}